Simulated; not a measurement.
{"formula": "K3NaTh2O6", "space_group": "C2/c", "property": "point defect", "of": {"defect": "Th on Na's site"}, "method": {"name": "HSE06 supercell at one k-point, with the atoms held where r²SCAN left them after a search in PBEsol, and corrected for its size", "program": "VASP 6.6.1, with our DFT code for the band gap and the permittivities, and pydefect 0.10.1 for the correction"}, "notes": ["Charges from +3 to −3 were calculated, in a supercell of 72 atoms whose images lie 10.9 Å apart. There, at one mean-value k-point, away from Γ, VASP relaxed 30 defect structures with PBEsol, and then, with r²SCAN, the best at each charge that the defect held. A relaxation stops, often at its first step in the second functional, once it is predicted to gain under 4 meV more in the first or 8 meV in the second, and that gain is counted. One that runs out of steps may have up to 50 meV left. The size correction (after Kumagai and Oba) uses a static permittivity of 8.9 to 14.8 by axis.", "Where Th has a partly filled d or f shell, its levels are less sure, since its structures and spins come from semilocal functionals, and a hybrid too can misplace such a shell.", "Each charge's spin was chosen at a k-point that splits degenerate levels, and in PBEsol unless another came close there, so a higher one may be the true one. Only the nearest neighbours are listed, so longer bonds may be left out.", "The remaining notes are on the crystal's structure and ground state.", "The gap in r²SCAN is typically 20 to 30% too narrow, by our tests.", "With spin–orbit coupling a gap in r²SCAN is usually too narrow, so it needn't be nearer the real one than the gap without."], "caution": "Some of these results are doubtful; see the notes after them.", "structure": {"cell": {"a": 6.292, "b": 10.904, "c": 12.613, "beta": 99.54}, "sites": [["K", "4c", 0.25, 0.25, 0], ["K", "8f", 0.2326, 0.0776, 0.4998], ["Na", "4e", 0, 0.9164, 0.25], ["Th", "4e", 0, 0.2506, 0.25], ["Th", "4e", 0, 0.5833, 0.25], ["O", "8f", 0.0991, 0.4166, 0.1517], ["O", "8f", 0.151, 0.2671, 0.6521], ["O", "8f", 0.1503, 0.0995, 0.1527]], "relaxed_in": "r²SCAN", "starting_structure": "a measured one from the Crystallography Open Database"}, "values": {"host_band_gap_eV": 5.26, "stable_charges": [3, 2, 0], "further_charges_may_be_stable": true, "transition_levels": [{"charges": "+3/+2", "above_valence_band_eV": 4.26, "below_conduction_band_eV": 1.01}, {"charges": "+2/0", "above_valence_band_eV": 4.82, "below_conduction_band_eV": 0.44}]}, "ground_state": {"method": "r²SCAN", "program": "our DFT code", "energy_above_hull_meV_per_atom": 3, "magnetic_order": "none"}, "notes_on_the_results": {"notes": ["VASP then ran HSE06 on six of the defect's structures and on the perfect cell, with the atoms held. Those are the states that were stable in r²SCAN or might become so, with any other spin that lay lowest in PBEsol but that neither of the two could hold, and the hybrid hasn't tested any other charge. The valence-band top is the perfect cell's highest level, moved by r²SCAN's step from its k-point to the true top, and the gap of 5.3 eV is HSE06's by our DFT code. These values leave out spin–orbit coupling, which narrows the ground state's gap by 0.22 eV.", "As the Fermi level rises through the gap, the defect's charge goes from +3 to +2, then 0. (+3/+2) lies 4.26 eV above the valence-band top and 1.01 eV below the conduction-band bottom. (+2/0) lies 4.82 eV above the valence-band top and 0.44 eV below the conduction-band bottom. It takes more than one electron at once, but there the charge +1 lies 0.01 eV higher, so near that a negative U isn't shown. No negative state was found to be stable in the gap (though the crossing (0/−1) lies only 0.07 eV inside the conduction band).", "Counting from the valence-band top, the study from r²SCAN's energies, in the same gap, has (+3/+2) at 4.20 eV; (+2/+1) at 4.63 eV; (+1/0) at 4.75 eV; (0/−1) at 5.22 eV.", "At a charge of +3, it has 6 O at 2.33 Å, where Na had 6 O at 2.61 Å. At a charge of +2, with one unpaired electron and 51% of the atoms' spin on one Th, it has 6 O at 2.40 Å, where Na had 6 O at 2.61 Å. At a charge of 0, with three unpaired electrons and 50% of the atoms' spin on one Th, it has 6 O at 2.53 to 2.64 Å, where Na had 6 O at 2.61 Å.", "HSE06 often makes so wide a gap too narrow, by a few tenths of an eV or, in the widest, by over 2 eV, so levels may lie further from one edge or both than is given, and one just inside the true gap may be missed."], "on_the_method": {"known_error": "This sort of defect wasn't checked systematically, but donors' levels deeper than 0.1 eV were 0.3 eV from measured ones on average, and anion vacancies' 0.5 eV."}}, "run_times": {"this_property": ["Our DFT code, r²SCAN single point (24 atoms, 30 k-points): 11 s on 4 vCPUs (AMD EPYC).", "Our DFT code, HSE06 single point with band energies (24 atoms, 12 k-points, bands at 1 k-point): 1.8 min on 16 vCPUs (Intel Xeon).", "Our DFT code, r²SCAN single point with band energies (24 atoms, 50 k-points, bands at 4 k-points): 15 s on 16 vCPUs (Intel Xeon).", "Our DFT code, r²SCAN DFPT Γ-point phonons, permittivity and Born charges with their ground state (24 atoms, 30 k-points, further k-points of its own for the field's response): 64 s on 16 vCPUs (AMD EPYC).", "pydefect, finite-size charge corrections, 38 runs: 1 to 3 s each on 4 vCPUs, summing to 89 s.", "Its runs, timed or not, include those on the perfect crystal, and the semilocal search for the defect's structures."]}}